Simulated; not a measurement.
{"formula": "K2AgVS4", "space_group": "Fddd", "property": "relaxed structure and ground state", "method": {"name": "PBE+D3", "program": "dft", "in_general": "The crystal is relaxed with density functional theory in a plane-wave PAW code, using PBE+D3, with spin. That is PBE, a GGA functional, with the D3(BJ) correction for dispersion forces. DFT starts from a learned potential's guess (PET-MAD or PET-OMat) where that lies near the starting structure, and from the starting structure too where the guess goes far. A few collinear magnetic orders are tried wherever a moment survives, and the relaxation keeps the starting symmetry unless such an order lowers it. All this is at 0 K, for perfectly ordered crystals, without zero-point energy, spin–orbit coupling or a Hubbard U."}, "values": {"volume_Å3_per_atom": 24.92, "density_g_per_cm3": 3.04, "formation_energy_eV_per_atom": -0.959, "band_gap_eV": 1.3, "least_direct_gap_eV": 1.39, "magnetic_order": "none"}, "structure": {"origin_choice": 2, "cell": {"a": 5.735, "b": 12.731, "c": 21.846}, "sites": [["K", "16g", 0.125, 0.125, 0.4434], ["Ag", "8a", 0.125, 0.125, 0.125], ["V", "8b", 0.125, 0.125, 0.625], ["S", "32h", 0.0799, 0.2722, 0.9338]], "relaxed_in": "PBE+D3", "starting_structure": "a measured one from the Crystallography Open Database", "before_relaxation": {"space_group": "Fddd", "origin_choice": 2, "cell": {"a": 5.807, "b": 12.939, "c": 22.296}, "sites": [["K", "16g", 0.125, 0.125, 0.4442], ["Ag", "8a", 0.125, 0.125, 0.125], ["V", "8b", 0.125, 0.125, 0.625], ["S", "32h", 0.0781, 0.2739, 0.9324]]}}, "measured": ["Measured at an unlisted temperature: a = 5.807 Å, b = 12.939 Å and c = 22.296 Å (Bensch and Dürichen, Chemische Berichte, 1996; COD 1509426). The relaxed volume is 4.8% smaller. In the measured cell, the relaxed fractional coordinates put every atom within 0.04 Å of its measured place."], "notes_on_the_results": {"notes": ["Relaxed K₂AgVS₄: space group Fddd, 16 atoms in the primitive cell, 24.92 Å³ per atom, 3.04 g/cm³", "Neighbours: K has 8 S at 3.21 to 3.65 Å. Ag has 4 S at 2.50 Å and 2 V at 2.87 Å [AgS₄ tetrahedron, angles 95 to 118°]. V has 4 S at 2.18 Å and 2 Ag at 2.87 Å [VS₄ tetrahedron, angles 106 to 115°]. S has 1 V at 2.18 Å, 1 Ag at 2.50 Å (V–S–Ag 75°) and 4 K at 3.21 to 3.65 Å. The shortest K–Ag distance is 3.80 Å and K–V 3.80 Å.", "Formation energy: −0.959 eV per atom, from bcc K (space group Im-3m), fcc Ag (space group Fm-3m), bcc V (space group Im-3m) and orthorhombic S₈ (space group Fddd).", "Magnetism: no moments survive from a start with parallel spins.", "Band gap (PBE+D3): 1.30 eV, indirect, from a point near k = (0.48, 0, 0) to Γ. The least direct gap is 1.39 eV, at a point near k = (0.48, 0, 0). Here k is in the reciprocal axes of the conventional cell."]}, "run_times": {"this_calculation": ["PBE+D3 single point, 2 runs (16 atoms): 10 s (20 k-points, spin-polarised) and 12 s (120 k-points) on 4 vCPUs (AMD EPYC).", "PBE+D3 relaxation (16 atoms, 20 k-points, 6 steps): 11 s on 4 vCPUs (AMD EPYC).", "PBE+D3 single point with band energies, 3 runs (16 atoms, 32 k-points): from 10 s (bands at 23 k-points) to 12 s (bands at 42 k-points) on 4 vCPUs (AMD EPYC), summing to 33 s.", "s-dftd3, D3 dispersion energies at several volumes (16 atoms): 1 s on 4 vCPUs (AMD EPYC).", "Together these used 4.5 vCPU-minutes."]}}